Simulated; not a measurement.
{"material": "amorphous B₀.₉Pr₀.₁O₁.₅ on GaN", "family": "amorphous insulators on GaN and silicon carbide", "design": {"channel": "GaN", "host": "B", "guest": "Pr", "share": 0.1, "nitrogen": 0}, "what": "one periodic stack of amorphous B₀.₉Pr₀.₁O₁.₅ and GaN(0001), with two interfaces", "formula": "Ga120Pr5B47H18N120O87", "method": "Quenched from the melt with the learned potential PET-MAD, and partly relaxed in r²SCAN (our DFT code) with the channel's inner planes held. The barriers use this stack's line-up, HSE06 edges for the channel, and dielectric-dependent PBE0 edges for the vibrating glass. The channel is two mirrored halves, whose backs are capped with hydrogen and face each other across a gap.", "check_against_measurements": {"summary": "Barriers for holes were compared with 18 photoemission values from three groups, mostly of simple oxides on GaN. A change of insulator within one group's values was 0.63 eV off, against 1.03 eV for predicting no change, but among the metal oxides alone it was hardly better than predicting no change. Barriers for electrons failed the same check (1.6 eV off, no better than no change), and oxynitrides, the interface's own dipole and the other properties are unchecked.", "properties": {"barrier for holes": {"bar": "missed, with an error in a change of 0.63 eV, where 0.5 was allowed and predicting no change gives 1.03", "least_change_taken_as_resolved": "0.65 eV"}}, "failed": {"barrier for electrons": "an error in a change of 1.63 eV, against a bar of 0.50 and 1.60 for predicting no change"}}, "known_limit": "Against 12 measured cases on GaN and SiC, ten of this method's conduction edges were within about 0.8 eV, as often high as low. MgO's was about 3 eV too low, and that of an oxide of Al and Ti 1.5 eV too high. So a change in the barrier for electrons between insulators was no better than predicting none. Where our DFT code holds a lanthanide's 4f shell in the core, it uses pslibrary's PAW files with an added f projector. That projector was set by agreement with VASP, so a repeat in VASP isn't wholly independent.", "caveats": ["The learned potential treated Pr as La. DFT has Pr with its 4f shell in the core, so the edges leave out any 4f levels.", "By our own rule, a cell is partly crystallised if its cations' strongest Bragg peak is over half a perfect crystal's. Glassy ones have 0.15 to 0.4 of it, and some lie between.", "The hybrid's gaps of these glasses can miss those of real films by about 2 eV either way. Silica's is 9.9 eV against a measured 8.9 (Afanas'ev and Stesmans, 2000), and MgO's barriers on GaN are 2.3 eV for holes and 0.1 for electrons, against a measured 1.2 and 2.8 (Supardan and colleagues, 2019)."], "quench_ps": 13.8, "partly_crystallised": false, "strongest_bragg_peak_of_the_cations": 0.148, "barriers_ev": {"electrons": 4.571, "holes": 1.364}, "r2scan_gap_at_one_k_point_ev": 1.458, "largest_force_left_ev_angstrom": 0.273, "structure_from_learned_potential": {"lattice_angstrom": [[9.567, 5.524, 0.0], [-9.567, 5.524, 0.0], [0.0, 0.0, 48.509]], "sites_fractional": [["Ga", 0.9925, 0.4961, 0.5799], ["Ga", 0.17, 0.8361, 0.579], ["Ga", 0.002, 0.005, 0.5795], ["Ga", 0.1609, 0.3269, 0.5769], ["Ga", 0.3328, 0.6618, 0.5767], ["Ga", 0.3309, 0.1629, 0.5775], ["Ga", 0.4936, 0.4981, 0.5771], ["Ga", 0.6661, 0.8307, 0.5741], ["Ga", 0.5034, 0.9963, 0.5791], ["Ga", 0.6601, 0.3311, 0.577], ["Ga", 0.8284, 0.672, 0.5785], ["Ga", 0.8255, 0.1583, 0.5792], ["N", 0.1629, 0.6639, 0.5672], ["N", 0.3382, 0.9978, 0.5652], ["N", 0.1664, 0.1643, 0.5639], ["N", 0.3253, 0.494, 0.5639], ["N", 0.4972, 0.8292, 0.5639], ["N", 0.4939, 0.3324, 0.5645], ["N", 0.6609, 0.6617, 0.5634], ["N", 0.8348, 0.9993, 0.564], ["N", 0.664, 0.1653, 0.5649], ["N", 0.8291, 0.5026, 0.5665], ["N", 0.0026, 0.8361, 0.5666], ["N", 0.9913, 0.3295, 0.5662], ["Ga", 0.1657, 0.6663, 0.5256], ["Ga", 0.3346, 0.9998, 0.525], ["Ga", 0.1665, 0.166, 0.5245], ["Ga", 0.3323, 0.4989, 0.5243], ["Ga", 0.4994, 0.8333, 0.5241], ["Ga", 0.4987, 0.3331, 0.5246], ["Ga", 0.666, 0.6655, 0.5239], ["Ga", 0.8349, 0.0012, 0.5244], ["Ga", 0.6664, 0.166, 0.5249], ["Ga", 0.8329, 0.5006, 0.5254], ["Ga", 0.0007, 0.8346, 0.5256], ["Ga", 0.9983, 0.3326, 0.5255], ["N", 0.0, 0.5, 0.5117], ["N", 0.1667, 0.8333, 0.5117], ["N", 0.0, 0.0, 0.5117], ["N", 0.1667, 0.3333, 0.5117], ["N", 0.3333, 0.6667, 0.5117], ["N", 0.3333, 0.1667, 0.5117], ["N", 0.5, 0.5, 0.5117], ["N", 0.6667, 0.8333, 0.5117], ["N", 0.5, 0.0, 0.5117], ["N", 0.6667, 0.3333, 0.5117], ["N", 0.8333, 0.6667, 0.5117], ["N", 0.8333, 0.1667, 0.5117], ["Ga", 0.0, 0.5, 0.4713], ["Ga", 0.1667, 0.8333, 0.4713], ["Ga", 0.0, 0.0, 0.4713], ["Ga", 0.1667, 0.3333, 0.4713], ["Ga", 0.3333, 0.6667, 0.4713], ["Ga", 0.3333, 0.1667, 0.4713], ["Ga", 0.5, 0.5, 0.4713], ["Ga", 0.6667, 0.8333, 0.4713], ["Ga", 0.5, 0.0, 0.4713], ["Ga", 0.6667, 0.3333, 0.4713], ["Ga", 0.8333, 0.6667, 0.4713], ["Ga", 0.8333, 0.1667, 0.4713], ["N", 0.1667, 0.6667, 0.4581], ["N", 0.3333, 1.0, 0.4581], ["N", 0.1667, 0.1667, 0.4581], ["N", 0.3333, 0.5, 0.4581], ["N", 0.5, 0.8333, 0.4581], ["N", 0.5, 0.3333, 0.4581], ["N", 0.6667, 0.6667, 0.4581], ["N", 0.8333, 1.0, 0.4581], ["N", 0.6667, 0.1667, 0.4581], ["N", 0.8333, 0.5, 0.4581], ["N", 0.0, 0.8333, 0.4581], ["N", 1.0, 0.3333, 0.4581], ["Ga", 0.1667, 0.6667, 0.4178], ["Ga", 0.3333, 1.0, 0.4178], ["Ga", 0.1667, 0.1667, 0.4178], ["Ga", 0.3333, 0.5, 0.4178], ["Ga", 0.5, 0.8333, 0.4178], ["Ga", 0.5, 0.3333, 0.4178], ["Ga", 0.6667, 0.6667, 0.4178], ["Ga", 0.8333, 1.0, 0.4178], ["Ga", 0.6667, 0.1667, 0.4178], ["Ga", 0.8333, 0.5, 0.4178], ["Ga", 0.0, 0.8333, 0.4178], ["Ga", 1.0, 0.3333, 0.4178], ["N", 0.0, 0.5, 0.4046], ["N", 0.1667, 0.8333, 0.4046], ["N", 0.0, 0.0, 0.4046], ["N", 0.1667, 0.3333, 0.4046], ["N", 0.3333, 0.6667, 0.4046], ["N", 0.3333, 0.1667, 0.4046], ["N", 0.5, 0.5, 0.4046], ["N", 0.6667, 0.8333, 0.4046], ["N", 0.5, 0.0, 0.4046], ["N", 0.6667, 0.3333, 0.4046], ["N", 0.8333, 0.6667, 0.4046], ["N", 0.8333, 0.1667, 0.4046], ["Ga", 0.0, 0.5, 0.3642], ["Ga", 0.1667, 0.8333, 0.3642], ["Ga", 0.0, 0.0, 0.3642], ["Ga", 0.1667, 0.3333, 0.3642], ["Ga", 0.3333, 0.6667, 0.3642], ["Ga", 0.3333, 0.1667, 0.3642], ["Ga", 0.5, 0.5, 0.3642], ["Ga", 0.6667, 0.8333, 0.3642], ["Ga", 0.5, 0.0, 0.3642], ["Ga", 0.6667, 0.3333, 0.3642], ["Ga", 0.8333, 0.6667, 0.3642], ["Ga", 0.8333, 0.1667, 0.3642], ["N", 0.1667, 0.6667, 0.351], ["N", 0.3333, 1.0, 0.351], ["N", 0.1667, 0.1667, 0.351], ["N", 0.3333, 0.5, 0.351], ["N", 0.5, 0.8333, 0.351], ["N", 0.5, 0.3333, 0.351], ["N", 0.6667, 0.6667, 0.351], ["N", 0.8333, 1.0, 0.351], ["N", 0.6667, 0.1667, 0.351], ["N", 0.8333, 0.5, 0.351], ["N", 0.0, 0.8333, 0.351], ["N", 1.0, 0.3333, 0.351], ["H", 0.3333, 1.0, 0.33], ["H", 0.1667, 0.1667, 0.33], ["H", 0.3333, 0.5, 0.33], ["H", 0.5, 0.8333, 0.33], ["H", 0.6667, 0.6667, 0.33], ["H", 0.6667, 0.1667, 0.33], ["H", 0.8333, 0.5, 0.33], ["H", 0.0, 0.8333, 0.33], ["H", 1.0, 0.3333, 0.33], ["Ga", 0.9945, 0.4962, 0.0001], ["Ga", 0.17, 0.837, 0.9975], ["Ga", 0.9972, 0.9976, 0.9999], ["Ga", 0.1726, 0.3392, 0.9991], ["Ga", 0.3328, 0.6655, 0.0059], ["Ga", 0.3308, 0.1696, 1.0], ["Ga", 0.4976, 0.5008, 0.9999], ["Ga", 0.6682, 0.8334, 0.0061], ["Ga", 0.5053, 0.0225, 0.9998], ["Ga", 0.6573, 0.3199, 0.0014], ["Ga", 0.8311, 0.6542, 0.9979], ["Ga", 0.8399, 0.1665, 0.0015], ["N", 0.166, 0.6681, 0.0121], ["N", 0.3327, 0.0019, 0.0134], ["N", 0.1635, 0.1668, 0.0126], ["N", 0.3352, 0.5034, 0.0158], ["N", 0.5006, 0.8416, 0.0096], ["N", 0.4993, 0.3361, 0.0134], ["N", 0.6693, 0.6664, 0.0125], ["N", 0.833, 0.9971, 0.0153], ["N", 0.676, 0.1663, 0.0154], ["N", 0.8255, 0.4896, 0.0143], ["N", 0.9983, 0.8277, 0.0109], ["N", 0.0052, 0.3355, 0.013], ["Ga", 0.1644, 0.667, 0.0535], ["Ga", 0.3325, 0.0002, 0.0533], ["Ga", 0.1665, 0.167, 0.0531], ["Ga", 0.3331, 0.4984, 0.0549], ["Ga", 0.5002, 0.8358, 0.0544], ["Ga", 0.5001, 0.3336, 0.0536], ["Ga", 0.6676, 0.6644, 0.0536], ["Ga", 0.8352, 0.0014, 0.0549], ["Ga", 0.6685, 0.1674, 0.0546], ["Ga", 0.832, 0.4984, 0.0537], ["Ga", 0.9996, 0.8322, 0.0523], ["Ga", 0.0014, 0.3342, 0.0532], ["N", 0.0, 0.5, 0.0667], ["N", 0.1667, 0.8333, 0.0667], ["N", 0.0, 0.0, 0.0667], ["N", 0.1667, 0.3333, 0.0667], ["N", 0.3333, 0.6667, 0.0667], ["N", 0.3333, 0.1667, 0.0667], ["N", 0.5, 0.5, 0.0667], ["N", 0.6667, 0.8333, 0.0667], ["N", 0.5, 0.0, 0.0667], ["N", 0.6667, 0.3333, 0.0667], ["N", 0.8333, 0.6667, 0.0667], ["N", 0.8333, 0.1667, 0.0667], ["Ga", 0.0, 0.5, 0.1071], ["Ga", 0.1667, 0.8333, 0.1071], ["Ga", 0.0, 0.0, 0.1071], ["Ga", 0.1667, 0.3333, 0.1071], ["Ga", 0.3333, 0.6667, 0.1071], ["Ga", 0.3333, 0.1667, 0.1071], ["Ga", 0.5, 0.5, 0.1071], ["Ga", 0.6667, 0.8333, 0.1071], ["Ga", 0.5, 0.0, 0.1071], ["Ga", 0.6667, 0.3333, 0.1071], ["Ga", 0.8333, 0.6667, 0.1071], ["Ga", 0.8333, 0.1667, 0.1071], ["N", 0.1667, 0.6667, 0.1203], ["N", 0.3333, 1.0, 0.1203], ["N", 0.1667, 0.1667, 0.1203], ["N", 0.3333, 0.5, 0.1203], ["N", 0.5, 0.8333, 0.1203], ["N", 0.5, 0.3333, 0.1203], ["N", 0.6667, 0.6667, 0.1203], ["N", 0.8333, 1.0, 0.1203], ["N", 0.6667, 0.1667, 0.1203], ["N", 0.8333, 0.5, 0.1203], ["N", 0.0, 0.8333, 0.1203], ["N", 1.0, 0.3333, 0.1203], ["Ga", 0.1667, 0.6667, 0.1606], ["Ga", 0.3333, 1.0, 0.1606], ["Ga", 0.1667, 0.1667, 0.1606], ["Ga", 0.3333, 0.5, 0.1606], ["Ga", 0.5, 0.8333, 0.1606], ["Ga", 0.5, 0.3333, 0.1606], ["Ga", 0.6667, 0.6667, 0.1606], ["Ga", 0.8333, 1.0, 0.1606], ["Ga", 0.6667, 0.1667, 0.1606], ["Ga", 0.8333, 0.5, 0.1606], ["Ga", 0.0, 0.8333, 0.1606], ["Ga", 1.0, 0.3333, 0.1606], ["N", 0.0, 0.5, 0.1738], ["N", 0.1667, 0.8333, 0.1738], ["N", 0.0, 0.0, 0.1738], ["N", 0.1667, 0.3333, 0.1738], ["N", 0.3333, 0.6667, 0.1738], ["N", 0.3333, 0.1667, 0.1738], ["N", 0.5, 0.5, 0.1738], ["N", 0.6667, 0.8333, 0.1738], ["N", 0.5, 0.0, 0.1738], ["N", 0.6667, 0.3333, 0.1738], ["N", 0.8333, 0.6667, 0.1738], ["N", 0.8333, 0.1667, 0.1738], ["Ga", 0.0, 0.5, 0.2142], ["Ga", 0.1667, 0.8333, 0.2142], ["Ga", 0.0, 0.0, 0.2142], ["Ga", 0.1667, 0.3333, 0.2142], ["Ga", 0.3333, 0.6667, 0.2142], ["Ga", 0.3333, 0.1667, 0.2142], ["Ga", 0.5, 0.5, 0.2142], ["Ga", 0.6667, 0.8333, 0.2142], ["Ga", 0.5, 0.0, 0.2142], ["Ga", 0.6667, 0.3333, 0.2142], ["Ga", 0.8333, 0.6667, 0.2142], ["Ga", 0.8333, 0.1667, 0.2142], ["N", 0.1667, 0.6667, 0.2274], ["N", 0.3333, 1.0, 0.2274], ["N", 0.1667, 0.1667, 0.2274], ["N", 0.3333, 0.5, 0.2274], ["N", 0.5, 0.8333, 0.2274], ["N", 0.5, 0.3333, 0.2274], ["N", 0.6667, 0.6667, 0.2274], ["N", 0.8333, 1.0, 0.2274], ["N", 0.6667, 0.1667, 0.2274], ["N", 0.8333, 0.5, 0.2274], ["N", 0.0, 0.8333, 0.2274], ["N", 1.0, 0.3333, 0.2274], ["H", 0.3333, 1.0, 0.2484], ["H", 0.1667, 0.1667, 0.2484], ["H", 0.3333, 0.5, 0.2484], ["H", 0.5, 0.8333, 0.2484], ["H", 0.6667, 0.6667, 0.2484], ["H", 0.6667, 0.1667, 0.2484], ["H", 0.8333, 0.5, 0.2484], ["H", 0.0, 0.8333, 0.2484], ["H", 1.0, 0.3333, 0.2484], ["O", 0.7188, 0.3087, 0.8878], ["Pr", 0.9058, 0.2831, 0.8965], ["B", 0.3178, 0.7087, 0.7173], ["B", 0.6426, 0.9239, 0.8217], ["O", 0.5523, 0.1684, 0.9712], ["B", 0.9618, 0.433, 0.7729], ["B", 0.645, 0.7288, 0.743], ["O", 0.3945, 0.2448, 0.7895], ["O", 0.728, 0.9358, 0.8431], ["B", 0.8968, 0.4108, 0.6389], ["B", 0.3213, 0.8715, 0.8439], ["B", 0.3961, 0.7385, 0.8119], ["O", 0.9452, 0.2781, 0.8506], ["B", 0.0611, 0.1738, 0.6273], ["O", 0.7058, 0.749, 0.7178], ["B", 0.8935, 0.0618, 0.9524], ["B", 0.2574, 0.5025, 0.9056], ["O", 0.5334, 0.228, 0.6592], ["O", 0.8141, 0.437, 0.9275], ["O", 0.0389, 0.1955, 0.6552], ["O", 0.3215, 0.6143, 0.799], ["O", 0.5971, 0.2904, 0.6124], ["O", 0.2199, 0.8785, 0.9613], ["O", 0.4816, 0.5195, 0.6145], ["O", 0.411, 0.0197, 0.7376], ["O", 0.7976, 0.5816, 0.9629], ["B", 0.027, 0.6887, 0.9003], ["Pr", 0.7346, 0.1706, 0.6843], ["O", 0.8716, 0.372, 0.7942], ["O", 0.381, 0.4076, 0.7264], ["B", 0.6506, 0.5293, 0.8767], ["B", 0.0897, 0.9991, 0.7789], ["O", 0.8791, 0.8586, 0.905], ["O", 0.3543, 0.5246, 0.9255], ["O", 0.2951, 0.1194, 0.6142], ["O", 0.4801, 0.014, 0.6799], ["O", 0.6073, 0.4498, 0.8538], ["B", 0.8781, 0.9788, 0.9026], ["B", 0.6644, 0.9806, 0.6238], ["O", 0.8378, 0.6856, 0.772], ["O", 0.151, 0.1002, 0.8016], ["O", 0.8746, 0.2378, 0.7199], ["O", 0.0057, 0.0433, 0.6168], ["O", 0.3218, 0.1888, 0.7089], ["O", 0.3174, 0.1988, 0.8375], ["O", 0.8417, 0.1367, 0.9649], ["B", 0.8615, 0.0127, 0.8509], ["O", 0.7731, 0.8122, 0.654], ["O", 0.5351, 0.7934, 0.8166], ["O", 0.6366, 0.1965, 0.7797], ["O", 0.3531, 0.6472, 0.6148], ["O", 0.2113, 0.8675, 0.6175], ["B", 0.7609, 0.5662, 0.7872], ["O", 0.3337, 0.366, 0.6785], ["O", 0.5117, 0.6239, 0.7471], ["O", 0.2942, 0.81, 0.8691], ["O", 0.3042, 0.6166, 0.8873], ["B", 0.0375, 0.3389, 0.831], ["B", 0.3372, 0.3148, 0.7038], ["O", 0.7766, 0.1092, 0.6158], ["O", 0.6726, 0.3357, 0.8208], ["O", 0.8109, 0.7177, 0.6141], ["O", 0.1678, 0.9896, 0.76], ["O", 0.3327, 0.5891, 0.7142], ["O", 0.9563, 0.9951, 0.9636], ["O", 0.47, 0.5307, 0.9649], ["B", 0.4193, 0.5817, 0.6265], ["O", 0.9699, 0.4904, 0.6179], ["O", 0.8736, 0.0563, 0.9241], ["O", 0.2295, 0.9586, 0.9143], ["O", 0.2548, 0.744, 0.6974], ["Pr", 0.1864, 0.9424, 0.7149], ["B", 0.8321, 0.3256, 0.7299], ["B", 0.3053, 0.189, 0.8091], ["B", 0.4491, 0.1643, 0.9527], ["O", 0.2153, 0.3883, 0.9635], ["O", 0.1181, 0.4807, 0.8261], ["B", 0.6307, 0.3031, 0.6386], ["Pr", 0.3494, 0.7969, 0.6523], ["B", 0.1787, 0.531, 0.8009], ["O", 0.3477, 0.1856, 0.9627], ["O", 0.5285, 0.9521, 0.7703], ["O", 0.4181, 0.5884, 0.656], ["O", 0.9483, 0.9313, 0.7815], ["B", 0.7187, 0.4003, 0.9052], ["O", 0.3279, 0.8072, 0.8205], ["O", 0.3749, 0.7858, 0.7406], ["O", 0.9239, 0.6888, 0.8852], ["O", 0.08, 0.2611, 0.8136], ["O", 0.6829, 0.8467, 0.6126], ["O", 0.7044, 0.3053, 0.7203], ["O", 0.9187, 0.4351, 0.7467], ["B", 0.3499, 0.0773, 0.9071], ["O", 0.8859, 0.0456, 0.8786], ["O", 0.9664, 0.5004, 0.9638], ["B", 0.6723, 0.451, 0.8297], ["B", 0.312, 0.4663, 0.6677], ["O", 0.093, 0.6226, 0.8893], ["B", 0.6112, 0.066, 0.7861], ["O", 0.9716, 0.0332, 0.8348], ["B", 0.8618, 0.5139, 0.9516], ["O", 0.1383, 0.2993, 0.614], ["O", 0.1046, 0.5022, 0.7771], ["B", 0.8375, 0.8093, 0.7727], ["O", 0.3401, 0.0022, 0.8404], ["B", 0.061, 0.3288, 0.658], ["B", 0.7589, 0.7905, 0.626], ["O", 0.3609, 0.1341, 0.8816], ["B", 0.2641, 0.0029, 0.6273], ["O", 0.3003, 0.0101, 0.6558], ["B", 0.4378, 0.9243, 0.7487], ["O", 0.6703, 0.0452, 0.8091], ["Pr", 0.5058, 0.2655, 0.7477], ["O", 0.0561, 0.7378, 0.9269], ["O", 0.9563, 0.8927, 0.7121], ["O", 0.79, 0.9515, 0.6921], ["B", 0.8278, 0.8661, 0.708], ["O", 0.7093, 0.4368, 0.7755], ["O", 0.7205, 0.8121, 0.7648], ["B", 0.4081, 0.5442, 0.729], ["O", 0.7384, 0.5753, 0.8145], ["B", 0.7264, 0.3337, 0.7941], ["B", 0.7437, 0.9045, 0.6661], ["B", 0.3399, 0.1106, 0.8541], ["B", 0.8361, 0.7418, 0.8891], ["B", 0.3434, 0.4741, 0.9514], ["O", 0.1336, 0.3889, 0.9037], ["O", 0.7656, 0.3801, 0.6489], ["O", 0.526, 0.9554, 0.6163], ["B", 0.2306, 0.6788, 0.881], ["O", 0.6631, 0.9536, 0.6539], ["O", 0.4591, 0.1409, 0.9255], ["O", 0.7099, 0.6746, 0.8765], ["O", 0.6494, 0.4743, 0.9021], ["B", 0.1705, 0.8607, 0.935], ["B", 0.0591, 0.1335, 0.8177], ["O", 0.9447, 0.3449, 0.6567], ["O", 0.1808, 0.4479, 0.6648], ["B", 0.4405, 0.0904, 0.665]]}, "structure_after_r2scan": {"lattice_angstrom": [[9.567, 5.524, 0.0], [-9.567, 5.524, 0.0], [0.0, 0.0, 48.509]], "sites_fractional": [["Ga", 0.9924, 0.4939, 0.58], ["Ga", 0.1727, 0.8373, 0.5796], ["Ga", 0.0038, 0.0063, 0.5795], ["Ga", 0.163, 0.3285, 0.5768], ["Ga", 0.3338, 0.664, 0.577], ["Ga", 0.3316, 0.1631, 0.5771], ["Ga", 0.4952, 0.4996, 0.5782], ["Ga", 0.6681, 0.8316, 0.5748], ["Ga", 0.5063, 0.998, 0.579], ["Ga", 0.6641, 0.3373, 0.5774], ["Ga", 0.8305, 0.6724, 0.5788], ["Ga", 0.8296, 0.1613, 0.5791], ["N", 0.1631, 0.664, 0.5675], ["N", 0.3401, 0.998, 0.565], ["N", 0.168, 0.1654, 0.5637], ["N", 0.3276, 0.4965, 0.5642], ["N", 0.4998, 0.8311, 0.5641], ["N", 0.4949, 0.3336, 0.5648], ["N", 0.6623, 0.6626, 0.5638], ["N", 0.836, 1.0, 0.5641], ["N", 0.6661, 0.1695, 0.5656], ["N", 0.8336, 0.5059, 0.5658], ["N", 0.0052, 0.8376, 0.5668], ["N", 0.9941, 0.3303, 0.5656], ["Ga", 0.1655, 0.6662, 0.5259], ["Ga", 0.3347, 0.9997, 0.5251], ["Ga", 0.1666, 0.1662, 0.5244], ["Ga", 0.3327, 0.4992, 0.5246], ["Ga", 0.4998, 0.8335, 0.5243], ["Ga", 0.4988, 0.3335, 0.5249], ["Ga", 0.6661, 0.6655, 0.5243], ["Ga", 0.835, 0.0011, 0.5246], ["Ga", 0.6666, 0.1668, 0.5253], ["Ga", 0.8337, 0.5014, 0.5254], ["Ga", 0.0011, 0.8347, 0.5259], ["Ga", 0.9987, 0.3328, 0.5253], ["N", 0.0, 0.5, 0.5117], ["N", 0.1667, 0.8333, 0.5117], ["N", 0.0, 0.0, 0.5117], ["N", 0.1667, 0.3333, 0.5117], ["N", 0.3333, 0.6667, 0.5117], ["N", 0.3333, 0.1667, 0.5117], ["N", 0.5, 0.5, 0.5117], ["N", 0.6667, 0.8333, 0.5117], ["N", 0.5, 0.0, 0.5117], ["N", 0.6667, 0.3333, 0.5117], ["N", 0.8333, 0.6667, 0.5117], ["N", 0.8333, 0.1667, 0.5117], ["Ga", 0.0, 0.5, 0.4713], ["Ga", 0.1667, 0.8333, 0.4713], ["Ga", 0.0, 0.0, 0.4713], ["Ga", 0.1667, 0.3333, 0.4713], ["Ga", 0.3333, 0.6667, 0.4713], ["Ga", 0.3333, 0.1667, 0.4713], ["Ga", 0.5, 0.5, 0.4713], ["Ga", 0.6667, 0.8333, 0.4713], ["Ga", 0.5, 0.0, 0.4713], ["Ga", 0.6667, 0.3333, 0.4713], ["Ga", 0.8333, 0.6667, 0.4713], ["Ga", 0.8333, 0.1667, 0.4713], ["N", 0.1667, 0.6667, 0.4581], ["N", 0.3333, 1.0, 0.4581], ["N", 0.1667, 0.1667, 0.4581], ["N", 0.3333, 0.5, 0.4581], ["N", 0.5, 0.8333, 0.4581], ["N", 0.5, 0.3333, 0.4581], ["N", 0.6667, 0.6667, 0.4581], ["N", 0.8333, 1.0, 0.4581], ["N", 0.6667, 0.1667, 0.4581], ["N", 0.8333, 0.5, 0.4581], ["N", 0.0, 0.8333, 0.4581], ["N", 1.0, 0.3333, 0.4581], ["Ga", 0.1667, 0.6667, 0.4178], ["Ga", 0.3333, 1.0, 0.4178], ["Ga", 0.1667, 0.1667, 0.4178], ["Ga", 0.3333, 0.5, 0.4178], ["Ga", 0.5, 0.8333, 0.4178], ["Ga", 0.5, 0.3333, 0.4178], ["Ga", 0.6667, 0.6667, 0.4178], ["Ga", 0.8333, 1.0, 0.4178], ["Ga", 0.6667, 0.1667, 0.4178], ["Ga", 0.8333, 0.5, 0.4178], ["Ga", 0.0, 0.8333, 0.4178], ["Ga", 1.0, 0.3333, 0.4178], ["N", 0.0, 0.5, 0.4046], ["N", 0.1667, 0.8333, 0.4046], ["N", 0.0, 0.0, 0.4046], ["N", 0.1667, 0.3333, 0.4046], ["N", 0.3333, 0.6667, 0.4046], ["N", 0.3333, 0.1667, 0.4046], ["N", 0.5, 0.5, 0.4046], ["N", 0.6667, 0.8333, 0.4046], ["N", 0.5, 0.0, 0.4046], ["N", 0.6667, 0.3333, 0.4046], ["N", 0.8333, 0.6667, 0.4046], ["N", 0.8333, 0.1667, 0.4046], ["Ga", 0.0, 0.5, 0.3642], ["Ga", 0.1667, 0.8333, 0.3642], ["Ga", 0.0, 0.0, 0.3642], ["Ga", 0.1667, 0.3333, 0.3642], ["Ga", 0.3333, 0.6667, 0.3642], ["Ga", 0.3333, 0.1667, 0.3642], ["Ga", 0.5, 0.5, 0.3642], ["Ga", 0.6667, 0.8333, 0.3642], ["Ga", 0.5, 0.0, 0.3642], ["Ga", 0.6667, 0.3333, 0.3642], ["Ga", 0.8333, 0.6667, 0.3642], ["Ga", 0.8333, 0.1667, 0.3642], ["N", 0.1667, 0.6667, 0.351], ["N", 0.3333, 1.0, 0.351], ["N", 0.1667, 0.1667, 0.351], ["N", 0.3333, 0.5, 0.351], ["N", 0.5, 0.8333, 0.351], ["N", 0.5, 0.3333, 0.351], ["N", 0.6667, 0.6667, 0.351], ["N", 0.8333, 1.0, 0.351], ["N", 0.6667, 0.1667, 0.351], ["N", 0.8333, 0.5, 0.351], ["N", 0.0, 0.8333, 0.351], ["N", 1.0, 0.3333, 0.351], ["H", 0.3333, 1.0, 0.33], ["H", 0.1667, 0.1667, 0.33], ["H", 0.3333, 0.5, 0.33], ["H", 0.5, 0.8333, 0.33], ["H", 0.6667, 0.6667, 0.33], ["H", 0.6667, 0.1667, 0.33], ["H", 0.8333, 0.5, 0.33], ["H", 0.0, 0.8333, 0.33], ["H", 1.0, 0.3333, 0.33], ["Ga", 0.9969, 0.4989, 0.0], ["Ga", 0.1695, 0.8371, 0.9971], ["Ga", 0.9965, 0.998, 0.9992], ["Ga", 0.1714, 0.3383, 0.9989], ["Ga", 0.3328, 0.6654, 0.0054], ["Ga", 0.3308, 0.1695, 0.9996], ["Ga", 0.4965, 0.4994, 0.9993], ["Ga", 0.6691, 0.8337, 0.0056], ["Ga", 0.5054, 0.023, 0.9997], ["Ga", 0.6574, 0.3219, 0.0006], ["Ga", 0.8305, 0.6526, 0.9974], ["Ga", 0.8384, 0.1668, 0.0017], ["N", 0.1679, 0.6703, 0.0125], ["N", 0.3326, 0.0022, 0.0134], ["N", 0.1632, 0.1664, 0.0125], ["N", 0.3349, 0.5032, 0.0155], ["N", 0.5012, 0.8417, 0.0099], ["N", 0.4993, 0.3362, 0.0135], ["N", 0.6685, 0.6655, 0.0121], ["N", 0.8331, 0.9975, 0.0153], ["N", 0.6754, 0.1678, 0.0154], ["N", 0.8265, 0.4896, 0.0143], ["N", 0.9972, 0.8278, 0.0106], ["N", 0.0049, 0.3364, 0.013], ["Ga", 0.1648, 0.6675, 0.0534], ["Ga", 0.3324, 0.0003, 0.0531], ["Ga", 0.1664, 0.1669, 0.0528], ["Ga", 0.3331, 0.4984, 0.0547], ["Ga", 0.5002, 0.836, 0.0541], ["Ga", 0.5002, 0.3336, 0.0533], ["Ga", 0.6674, 0.6642, 0.0532], ["Ga", 0.8352, 0.0014, 0.0547], ["Ga", 0.6684, 0.1678, 0.0544], ["Ga", 0.8319, 0.498, 0.0536], ["Ga", 0.9993, 0.8321, 0.0519], ["Ga", 0.0015, 0.3345, 0.0531], ["N", 0.0, 0.5, 0.0667], ["N", 0.1667, 0.8333, 0.0667], ["N", 0.0, 0.0, 0.0667], ["N", 0.1667, 0.3333, 0.0667], ["N", 0.3333, 0.6667, 0.0667], ["N", 0.3333, 0.1667, 0.0667], ["N", 0.5, 0.5, 0.0667], ["N", 0.6667, 0.8333, 0.0667], ["N", 0.5, 0.0, 0.0667], ["N", 0.6667, 0.3333, 0.0667], ["N", 0.8333, 0.6667, 0.0667], ["N", 0.8333, 0.1667, 0.0667], ["Ga", 0.0, 0.5, 0.1071], ["Ga", 0.1667, 0.8333, 0.1071], ["Ga", 0.0, 0.0, 0.1071], ["Ga", 0.1667, 0.3333, 0.1071], ["Ga", 0.3333, 0.6667, 0.1071], ["Ga", 0.3333, 0.1667, 0.1071], ["Ga", 0.5, 0.5, 0.1071], ["Ga", 0.6667, 0.8333, 0.1071], ["Ga", 0.5, 0.0, 0.1071], ["Ga", 0.6667, 0.3333, 0.1071], ["Ga", 0.8333, 0.6667, 0.1071], ["Ga", 0.8333, 0.1667, 0.1071], ["N", 0.1667, 0.6667, 0.1203], ["N", 0.3333, 1.0, 0.1203], ["N", 0.1667, 0.1667, 0.1203], ["N", 0.3333, 0.5, 0.1203], ["N", 0.5, 0.8333, 0.1203], ["N", 0.5, 0.3333, 0.1203], ["N", 0.6667, 0.6667, 0.1203], ["N", 0.8333, 1.0, 0.1203], ["N", 0.6667, 0.1667, 0.1203], ["N", 0.8333, 0.5, 0.1203], ["N", 0.0, 0.8333, 0.1203], ["N", 1.0, 0.3333, 0.1203], ["Ga", 0.1667, 0.6667, 0.1606], ["Ga", 0.3333, 1.0, 0.1606], ["Ga", 0.1667, 0.1667, 0.1606], ["Ga", 0.3333, 0.5, 0.1606], ["Ga", 0.5, 0.8333, 0.1606], ["Ga", 0.5, 0.3333, 0.1606], ["Ga", 0.6667, 0.6667, 0.1606], ["Ga", 0.8333, 1.0, 0.1606], ["Ga", 0.6667, 0.1667, 0.1606], ["Ga", 0.8333, 0.5, 0.1606], ["Ga", 0.0, 0.8333, 0.1606], ["Ga", 1.0, 0.3333, 0.1606], ["N", 0.0, 0.5, 0.1738], ["N", 0.1667, 0.8333, 0.1738], ["N", 0.0, 0.0, 0.1738], ["N", 0.1667, 0.3333, 0.1738], ["N", 0.3333, 0.6667, 0.1738], ["N", 0.3333, 0.1667, 0.1738], ["N", 0.5, 0.5, 0.1738], ["N", 0.6667, 0.8333, 0.1738], ["N", 0.5, 0.0, 0.1738], ["N", 0.6667, 0.3333, 0.1738], ["N", 0.8333, 0.6667, 0.1738], ["N", 0.8333, 0.1667, 0.1738], ["Ga", 0.0, 0.5, 0.2142], ["Ga", 0.1667, 0.8333, 0.2142], ["Ga", 0.0, 0.0, 0.2142], ["Ga", 0.1667, 0.3333, 0.2142], ["Ga", 0.3333, 0.6667, 0.2142], ["Ga", 0.3333, 0.1667, 0.2142], ["Ga", 0.5, 0.5, 0.2142], ["Ga", 0.6667, 0.8333, 0.2142], ["Ga", 0.5, 0.0, 0.2142], ["Ga", 0.6667, 0.3333, 0.2142], ["Ga", 0.8333, 0.6667, 0.2142], ["Ga", 0.8333, 0.1667, 0.2142], ["N", 0.1667, 0.6667, 0.2274], ["N", 0.3333, 1.0, 0.2274], ["N", 0.1667, 0.1667, 0.2274], ["N", 0.3333, 0.5, 0.2274], ["N", 0.5, 0.8333, 0.2274], ["N", 0.5, 0.3333, 0.2274], ["N", 0.6667, 0.6667, 0.2274], ["N", 0.8333, 1.0, 0.2274], ["N", 0.6667, 0.1667, 0.2274], ["N", 0.8333, 0.5, 0.2274], ["N", 0.0, 0.8333, 0.2274], ["N", 1.0, 0.3333, 0.2274], ["H", 0.3333, 1.0, 0.2484], ["H", 0.1667, 0.1667, 0.2484], ["H", 0.3333, 0.5, 0.2484], ["H", 0.5, 0.8333, 0.2484], ["H", 0.6667, 0.6667, 0.2484], ["H", 0.6667, 0.1667, 0.2484], ["H", 0.8333, 0.5, 0.2484], ["H", 0.0, 0.8333, 0.2484], ["H", 1.0, 0.3333, 0.2484], ["O", 0.7196, 0.2937, 0.8905], ["Pr", 0.9092, 0.2723, 0.8928], ["B", 0.3414, 0.7396, 0.7189], ["B", 0.667, 0.9402, 0.8244], ["O", 0.5508, 0.1691, 0.9713], ["B", 0.9873, 0.4427, 0.7771], ["B", 0.6849, 0.7687, 0.7446], ["O", 0.4233, 0.2683, 0.7887], ["O", 0.7816, 0.9538, 0.8369], ["B", 0.8974, 0.387, 0.6396], ["B", 0.3607, 0.9109, 0.8487], ["B", 0.4129, 0.7508, 0.8198], ["O", 0.9439, 0.2133, 0.8447], ["B", 0.0753, 0.1765, 0.6275], ["O", 0.7526, 0.7805, 0.7204], ["B", 0.8919, 0.0678, 0.952], ["B", 0.2515, 0.5335, 0.9082], ["O", 0.5208, 0.2495, 0.6536], ["O", 0.8224, 0.4281, 0.9295], ["O", 0.0672, 0.1998, 0.6558], ["O", 0.3339, 0.6189, 0.8098], ["O", 0.6393, 0.3649, 0.613], ["O", 0.2184, 0.8888, 0.9614], ["O", 0.4803, 0.5309, 0.615], ["O", 0.4532, 0.0503, 0.7374], ["O", 0.7892, 0.5702, 0.9632], ["B", 0.0228, 0.7142, 0.8998], ["Pr", 0.7598, 0.1748, 0.6883], ["O", 0.8926, 0.379, 0.7977], ["O", 0.4279, 0.4527, 0.7279], ["B", 0.6399, 0.5109, 0.8823], ["B", 0.1257, 0.9995, 0.7799], ["O", 0.8492, 0.8543, 0.9067], ["O", 0.3464, 0.5274, 0.9258], ["O", 0.3052, 0.1235, 0.6139], ["O", 0.5104, 0.0543, 0.6782], ["O", 0.6178, 0.4414, 0.8584], ["B", 0.8754, 0.9841, 0.9023], ["B", 0.6772, 0.9916, 0.6244], ["O", 0.8445, 0.7002, 0.7777], ["O", 0.193, 0.0913, 0.8035], ["O", 0.8925, 0.233, 0.7255], ["O", 0.0166, 0.0459, 0.6167], ["O", 0.3635, 0.2276, 0.7117], ["O", 0.3545, 0.2288, 0.8373], ["O", 0.8368, 0.1381, 0.9651], ["B", 0.9072, 0.0603, 0.8483], ["O", 0.7845, 0.8208, 0.6543], ["O", 0.5536, 0.8081, 0.8221], ["O", 0.6563, 0.2124, 0.7825], ["O", 0.3564, 0.6629, 0.6152], ["O", 0.2227, 0.8725, 0.618], ["B", 0.7747, 0.5793, 0.7924], ["O", 0.3673, 0.3999, 0.681], ["O", 0.5468, 0.6751, 0.7472], ["O", 0.3387, 0.8696, 0.8755], ["O", 0.3102, 0.6645, 0.8955], ["B", 0.0488, 0.3004, 0.8272], ["B", 0.3786, 0.3541, 0.7064], ["O", 0.7914, 0.1163, 0.6158], ["O", 0.6959, 0.3464, 0.8243], ["O", 0.8156, 0.7221, 0.6141], ["O", 0.1949, 0.9831, 0.76], ["O", 0.3638, 0.6248, 0.7148], ["O", 0.954, 0.9994, 0.9631], ["O", 0.4647, 0.5236, 0.9643], ["B", 0.4228, 0.5977, 0.627], ["O", 0.9579, 0.4641, 0.6175], ["O", 0.8787, 0.0701, 0.9237], ["O", 0.222, 0.9768, 0.9153], ["O", 0.2857, 0.7805, 0.6983], ["Pr", 0.2292, 0.9763, 0.7142], ["B", 0.8615, 0.332, 0.7336], ["B", 0.3421, 0.206, 0.8092], ["B", 0.4489, 0.1662, 0.9526], ["O", 0.2093, 0.3852, 0.9632], ["O", 0.1202, 0.4416, 0.8295], ["B", 0.6416, 0.3223, 0.6383], ["Pr", 0.3762, 0.8242, 0.6527], ["B", 0.1938, 0.528, 0.8075], ["O", 0.3493, 0.1909, 0.9626], ["O", 0.5234, 0.9654, 0.7764], ["O", 0.4277, 0.6127, 0.6564], ["O", 0.9858, 0.9462, 0.7833], ["B", 0.7195, 0.3845, 0.9083], ["O", 0.3449, 0.8194, 0.8284], ["O", 0.3826, 0.8077, 0.7435], ["O", 0.901, 0.687, 0.8877], ["O", 0.0997, 0.2396, 0.8089], ["O", 0.6888, 0.8519, 0.6132], ["O", 0.7425, 0.3255, 0.7219], ["O", 0.9502, 0.4413, 0.7504], ["B", 0.3482, 0.0875, 0.9074], ["O", 0.8971, 0.0548, 0.8786], ["O", 0.9862, 0.5309, 0.9643], ["B", 0.6853, 0.4551, 0.834], ["B", 0.3317, 0.488, 0.6695], ["O", 0.1107, 0.687, 0.8851], ["B", 0.6157, 0.0799, 0.7914], ["O", 0.024, 0.0441, 0.8393], ["B", 0.8671, 0.5154, 0.952], ["O", 0.1431, 0.302, 0.6138], ["O", 0.129, 0.5185, 0.783], ["B", 0.8627, 0.8313, 0.7765], ["O", 0.3915, 0.0421, 0.8414], ["B", 0.081, 0.3297, 0.659], ["B", 0.7655, 0.7955, 0.6264], ["O", 0.3628, 0.1491, 0.8825], ["B", 0.2731, 0.008, 0.6276], ["O", 0.3127, 0.0188, 0.6561], ["B", 0.4532, 0.9468, 0.7521], ["O", 0.6707, 0.0594, 0.8146], ["Pr", 0.5466, 0.2919, 0.749], ["O", 0.0492, 0.7548, 0.9271], ["O", 0.998, 0.9241, 0.7082], ["O", 0.8147, 0.9697, 0.6916], ["B", 0.8671, 0.8929, 0.7077], ["O", 0.7382, 0.4552, 0.7795], ["O", 0.7573, 0.8501, 0.7667], ["B", 0.4451, 0.5862, 0.7298], ["O", 0.7442, 0.5811, 0.8196], ["B", 0.749, 0.3468, 0.7974], ["B", 0.7595, 0.916, 0.6664], ["B", 0.3714, 0.1406, 0.8547], ["B", 0.8076, 0.7322, 0.8926], ["B", 0.3375, 0.4724, 0.9511], ["O", 0.1234, 0.43, 0.9034], ["O", 0.7644, 0.3439, 0.6508], ["O", 0.5403, 0.9697, 0.6165], ["B", 0.2521, 0.736, 0.8852], ["O", 0.6759, 0.9641, 0.6547], ["O", 0.459, 0.1399, 0.9257], ["O", 0.6747, 0.6501, 0.8841], ["O", 0.6416, 0.4502, 0.907], ["B", 0.1653, 0.8754, 0.9354], ["B", 0.0956, 0.1213, 0.818], ["O", 0.9586, 0.3361, 0.658], ["O", 0.195, 0.4525, 0.6662], ["B", 0.456, 0.1176, 0.6635]]}, "definitions": "The barrier for holes is the channel's valence edge less the insulator's, and that for electrons is the insulator's conduction edge less the channel's. By our own rule, the glass's valence edge passes over one filled level for every 20 anions, which in oxides usually puts it 0.2 to 0.7 eV under the highest, and with nitrogen can put it further. Its conduction edge passes over up to as many empty levels that are spread over fewer than ten atoms.", "run_times": ["r²SCAN and HSE06 on the channel's crystal in our DFT code (4 atoms): 11 s on 16 vCPUs (Intel Xeon).", "melt, quench and vibrations of the glass with PET-MAD, 6 runs (125 atoms): 2,729 to 3,702 s each on 4 vCPUs (AMD EPYC).", "r²SCAN relaxation of the glass in our DFT code, 6 runs (125 atoms): 337 to 1,354 s each on 16 vCPUs (Intel Xeon).", "levels of the glass in our DFT code, once with HSE06 and twice with dielectric-dependent PBE0, 6 runs (125 atoms): 328 to 942 s each on 16 vCPUs (Intel Xeon).", "melt and quench of the insulator on the channel with PET-MAD, 10 runs (307 atoms): 874 to 2,074 s each on 16 vCPUs (AMD EPYC, Intel Xeon).", "r²SCAN relaxation of the stack in our DFT code, 10 runs (397 atoms): 694 to 1,571 s each on 16 vCPUs (Intel Xeon)."]}